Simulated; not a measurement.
{"formula": "K2Fe2Br7", "space_group": "P-1", "property": "magnetic ground state among collinear orders", "method": {"name": "r²SCAN+U+rVV10 (U = 2.5 eV on Fe)", "program": "dft", "known_error": "On oxides and halides with a U in our tests, it told rightly whether a magnet has a net moment or is an antiferromagnet in 158 of 184, missed measured ordered moments by 0.3 μB on average, and gave an order to 10 of 11 that really have none. Its competing phases and elements may have used any of our builds. Put on one zero, their energies agreed within 0.13 meV per atom in nine of ten, but about one magnetic run in fifty ended in another state."}, "notes": ["The moments are spins alone, and a site's is that within a sphere whose radius is about 0.4 of its atom's shortest bond.", "A label such as Fe1 counts that element's sites, in the structure's order.", "In our tests on five chlorides and bromides, the gap in r²SCAN with a U was up to 1.5 eV too narrow.", "With a U, an order of the d orbitals can distort a crystal far more than it really does."], "caution": "Some of these results are doubtful; see the notes after them.", "structure": {"cell": {"a": 7.12, "b": 10.46, "c": 11.088, "alpha": 69.47, "beta": 78.13, "gamma": 71.24}, "sites": [["K", "2i", 0.1514, 0.4374, 0.2929], ["K", "2i", 0.2639, 0.0075, 0.7482], ["Fe", "2i", 0.1956, 0.8563, 0.4551], ["Fe", "2i", 0.3609, 0.2866, 0.9009], ["Br", "2i", 0.0423, 0.1166, 0.3374], ["Br", "2i", 0.044, 0.2432, 0.9454], ["Br", "2i", 0.0577, 0.6958, 0.4099], ["Br", "2i", 0.3454, 0.4982, 0.7307], ["Br", "2i", 0.3965, 0.8976, 0.1658], ["Br", "2i", 0.4702, 0.3045, 0.0802], ["Br", "2i", 0.487, 0.186, 0.4739]], "relaxed_in": "r²SCAN+U+rVV10 (U = 2.5 eV on Fe)", "starting_structure": "a calculated one from the Alexandria database"}, "values": {"magnetic_order": "antiferromagnetic", "kind_of_order_is_decided_in_this_method": false, "net_moment_μB_per_formula_unit": 0.0, "site_moments_μB": {"Fe1": [3.53, -3.53], "Fe2": [3.88, -3.88], "Br5": [0.12, -0.12], "Br1": [0.05, -0.05], "Br4": [0.15, -0.15], "Br3": [0.03, -0.03], "Br2": [0.13, -0.13], "Br7": [0.03, -0.03], "Br6": [0.12, -0.12]}, "list_of_orders_from_another_structure_or_filling": [{"order": "spins opposed in none of the Fe–Fe pairs at 5.08 Å, none at 5.10 Å, none at 5.92 Å and all at 6.87 Å", "energy_meV_per_magnetic_atom": -2.6}, {"order": "spins opposed in none of the Fe–Fe pairs at 5.08 Å, all at 5.10 Å, half at 5.92 Å and none at 6.87 Å", "energy_meV_per_magnetic_atom": -1.4}, {"order": "spins opposed in none of the Fe–Fe pairs at 5.08 Å, none at 5.10 Å, all at 5.92 Å and all at 6.87 Å", "energy_meV_per_magnetic_atom": -0.9}, {"order": "spins opposed in none of the Fe–Fe pairs at 5.08 Å, none at 5.10 Å, all at 5.92 Å and none at 6.87 Å", "energy_meV_per_magnetic_atom": -0.8}, {"order": "parallel spins", "energy_meV_per_magnetic_atom": 0}, {"order": "spins opposed in all of the Fe–Fe pairs at 5.08 Å, all at 5.10 Å, all at 5.92 Å and none at 6.87 Å", "energy_meV_per_magnetic_atom": 89}, {"order": "the ground state's order (spins opposed in all of the Fe–Fe pairs at 5.08 Å, none at 5.10 Å, half at 5.92 Å and all at 6.87 Å)", "energy_meV_per_magnetic_atom": 102}]}, "ground_state": {"method": "r²SCAN+U+rVV10", "program": "dft", "energy_above_hull_meV_per_atom": 38}, "notes_on_the_results": {"notes": ["By their coarse meshes of k-points, the list's energies can be several meV off.", "The runs in the list of orders had another structure, spin state or filling of the orbitals than the ground state, so their energies don't measure the coupling of its spins.", "The crystal's relaxation began in space group C2/m with 11 atoms in the primitive cell, and didn't keep that symmetry.", "The magnetic order is undecided, since the orders that were compared may have ended in different structures or states. The values are for the one that ends lowest. Spins are parallel out to 3.66 Å, and opposed in all of the Fe1–Fe2 pairs at 4.87 Å and in none of the Fe2–Fe2 pairs at 5.44 Å. The spins form (−1 1 1) layers 1.3 to 3.2 Å apart, two up and two down.", "This is the lowest state found from 25 collinear starts. The list's distances and energies, per Fe, are from rougher runs with fewer k-points, on the structure to which parallel spins first relaxed. With the two compared states relaxed and with the full k-points, this state lies 8.7 meV per Fe below parallel spins. The order that is lowest in the list ends 322 meV per Fe above this one. It seems to lack the change of structure that this one has. So that difference may be no coupling of the spins, and the pattern of the opposed spins is in doubt. The list leaves out further rough runs on this state's own structure, in which the closest order of another kind lies 1.1 meV per Fe above it. The list leaves out further states, from −0.7 up.", "This order ends lower than in the list, after a relaxation that strains the crystal by up to 14.9% and shifts atoms by up to 1.83 Å.", "Parallel spins end 316 meV per Fe lower from a later start than from their first one, which may come from another structure, other moments or another filling of the orbitals.", "The electrons with a U may settle in several states, and this is the lowest that a search found in this cell. The orbitals with a U have less symmetry than the starting structure, and the atoms were free to follow."]}}